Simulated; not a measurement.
{"material": "amorphous Ti₅₀Hf₃₃Al₁₇ oxide", "nominal_atomic_percent": {"Al": 5.83, "Hf": 11.32, "O": 65.69, "Ti": 17.15}, "how_its_cells_were_made": "The learned potential PET-MAD-S 1.6 cooled 6 melts of about 100 atoms (starting temperature 3800 to 4400 K) at 84 to 97 K/ps, with its pressure corrected to DFT's, to 45% of their starting temperature, and then to 300 K in a few ps. VASP, in r²SCAN+rVV10 without spin, then relaxed each glass's atoms and volume at 0 K. Springs kept the hot anions from pairing. So fast a quench leaves more disorder than a real glass has, and the composition may really crystallise or unmix.", "cell": "Number 6 of 6. One cell's values scatter about the glass's.", "atoms_in_the_cell": {"Al": 6, "Hf": 11, "O": 65, "Ti": 17}, "structure": {"method": "A learned potential's quench, last relaxed in r²SCAN+rVV10 by our DFT code.", "cubic_cell_side_angstrom": 10.313, "positions_angstrom": {"Al": [[1.58, 1.1, 0.93], [6.23, 6.25, 0.16], [3.26, 9.41, 0.07], [8.44, 4.75, 7.68], [3.51, 3.11, 6.21], [4.88, 1.58, 0.28]], "Hf": [[5.99, 1.51, 4.25], [5.9, 4.58, 5.25], [0.66, 8.71, 5.16], [8.99, 1.52, 10.01], [9.38, 1.64, 6.2], [5.57, 8.19, 7.87], [3.07, 6.59, 9.81], [3.45, 3.12, 2.72], [2.17, 3.37, 9.4], [6.39, 1.16, 7.55], [8.18, 6.82, 3.09]], "O": [[9.19, 1.97, 2.74], [4.71, 6.9, 0.89], [2.43, 6.2, 1.82], [3.46, 3.01, 8.02], [9.87, 5.14, 3.95], [10.09, 4.17, 1.44], [4.08, 3.58, 4.54], [0.08, 0.06, 1.43], [5.0, 10.13, 0.65], [7.65, 7.23, 8.08], [9.56, 3.53, 7.01], [4.1, 1.3, 3.37], [10.0, 6.58, 1.94], [0.55, 1.04, 7.34], [1.24, 5.2, 9.7], [0.06, 2.83, 4.88], [4.89, 9.85, 4.77], [4.27, 7.74, 6.29], [7.73, 0.11, 0.5], [4.4, 4.86, 6.73], [7.17, 6.15, 4.82], [9.7, 8.68, 6.9], [2.66, 10.11, 1.61], [7.28, 5.67, 1.66], [0.59, 2.17, 10.09], [2.92, 1.44, 6.06], [8.68, 8.7, 2.15], [8.29, 1.71, 8.17], [4.71, 4.64, 2.21], [6.47, 7.99, 3.01], [2.5, 6.51, 7.85], [1.58, 2.16, 2.41], [6.15, 4.48, 10.17], [3.98, 8.13, 3.23], [9.35, 5.86, 6.6], [1.01, 8.21, 3.02], [9.67, 9.89, 9.26], [1.83, 8.13, 0.2], [9.26, 7.72, 4.6], [4.79, 10.16, 7.43], [1.93, 9.08, 6.87], [6.93, 7.94, 0.15], [5.31, 6.28, 8.79], [1.58, 6.72, 5.05], [5.46, 2.37, 1.72], [1.98, 4.34, 6.22], [4.65, 6.12, 4.43], [8.74, 4.91, 9.37], [1.85, 4.41, 3.39], [6.72, 8.37, 6.0], [5.4, 2.37, 6.13], [7.48, 1.1, 5.72], [9.63, 7.46, 10.09], [3.98, 8.37, 9.18], [7.87, 2.8, 0.73], [6.79, 4.39, 7.21], [2.15, 0.2, 9.48], [3.17, 2.21, 0.49], [6.99, 9.65, 8.38], [6.75, 3.37, 3.8], [7.1, 0.26, 3.04], [2.23, 9.84, 4.54], [5.6, 2.21, 9.11], [3.67, 4.63, 9.83], [9.83, 0.09, 4.62]], "Ti": [[3.44, 9.87, 3.26], [4.1, 6.34, 2.5], [0.24, 4.53, 5.7], [0.92, 9.89, 8.24], [1.08, 6.16, 3.22], [6.69, 9.38, 1.46], [9.05, 0.22, 2.94], [9.94, 5.53, 0.19], [5.13, 4.24, 8.59], [3.43, 10.11, 6.17], [8.3, 8.53, 9.24], [5.48, 7.89, 4.65], [6.69, 3.76, 1.6], [0.2, 3.3, 2.96], [0.27, 8.42, 1.32], [8.42, 7.49, 6.27], [3.06, 6.17, 6.27]]}}, "density": {"method": "The volume that VASP's r²SCAN+rVV10 gave after the learned potential's quench.", "known_error": "It was 4% from the measured density (root mean square) in 45 oxide glasses and dense films.", "g_per_cm3": 6.02}, "thermal_conductivity": {"method": "Calculated by the harmonic theory of Allen and Feldman, in r²SCAN+rVV10 without spin, by our plane-wave PAW DFT code. That relaxed the cell's atoms again at its volume, to 0.003 eV/Å, and found its force constants by perturbation theory, at 500 eV and Γ. They were interpolated to 4×4×4 wavevectors, with the long-ranged forces of the Born charges. A mode's diffusivity sums its couplings to the others by the heat flux, and we gave that sum's delta function a Gaussian's standard deviation of 1.3 meV, which is four spacings of the lower half of the modes. The modes have Bose–Einstein statistics, and the structure is frozen at every temperature. Anharmonicity, the long free paths of sound waves, any electrons' heat and a film's interfaces are left out.", "known_error": "It usually reads low, and it failed its check on films. For about 55 bulk oxide glasses at room temperature, it gave a median 0.8 of the measured value, and 0.65 to 1.1 for eight in ten. About a quarter of those were measured as diffusivities, which we multiplied by our own heat capacities. For 19 oxide and nitride films the median was 0.8 too, but that range was 0.5 to 1.6, and it predicted the changes between one laboratory's films no better than assuming none. In–Zn and In–Ga–Zn oxides read 0.45 to 0.75, and no oxide of Hf or Zr could be checked. Other temperatures are nearly unchecked, and the cold values can be much lower still, as Si₃N₄'s was at 100 K.", "cautions": ["Some of these results are doubtful; see the notes after them."], "at_300_k_w_per_m_k": 1.08, "along_x_y_and_z_at_300_k_w_per_m_k": [1.11, 1.12, 1.02], "by_temperature_w_per_m_k": {"100 K": 0.465, "150 K": 0.693, "200 K": 0.867, "250 K": 0.994, "300 K": 1.08, "400 K": 1.2, "500 K": 1.26, "600 K": 1.3}, "notes_on_the_results": {"cautions": ["In this cell, some interpolated modes away from Γ are imaginary, and are left out."]}}, "dielectric_response": {"method": "Perturbation theory in r²SCAN+rVV10 by our DFT code, on a shifted 2×2×2 mesh, with the ions' part from the harmonic modes at Γ. One soft mode can dominate that part in a cell.", "known_error": "These weren't themselves checked against measurements. In 356 oxide cells both constants were a median 2% above those of a method in VASP, whose static constant erred by about 25% against measured oxides. That one was 1.6 to 1.8 times too high for five of nine films with much La or Zr, and only 0.4 to 0.6 of the four highest measured constants, those of Nb₂O₅, SrTa₂O₆, LaLuO₃ and a bismuth borate.", "electronic_dielectric_constant": 4.93, "static_dielectric_constant": 25.3, "mean_born_charges_e": {"Al": 3.31, "Hf": 5.25, "O": -2.5, "Ti": 4.99}}, "run_times": ["r²SCAN+rVV10 relaxation, perturbation theory with a field and Allen–Feldman sums in our DFT code (99 atoms): 569 s on 16 vCPUs (AMD EPYC)."]}